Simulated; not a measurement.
{"formula": "MgV4O10", "space_group": "P-1", "property": "lattice thermal conductivity", "of": {"temperature_K": 600}, "method": {"name": "the phonons' Boltzmann equation with three-phonon, four-phonon and isotope scattering but none by spins, and wave-like tunnelling between branches, on forces from r²SCAN+U", "program": "The DFT code, phono3py 4.13 and FourPhonon 1.3, with our own scripts for the force constants", "known_error": "In our test of r²SCAN near 300 K on 7 crystals with such strongly damped phonons, it was typically a factor of 1.4 from the measured value, and mostly too low. None of those was a metal or a magnet, or held hydrogen."}, "notes": ["The crystal is taken as perfectly ordered, and any mixing of its elements on one kind of site, as in a solid solution, would usually lower the conductivity, and greatly if their masses differ widely.", "The conductivity is a mean over directions, for the perfect lattice as it is at 0 K, whether or not that survives to this temperature.", "The force constants were fitted to the forces in 142 randomly displaced supercells, with Born charges found by perturbation theory with PBEsol+U, on the crystal as relaxed in that, with a U of 2.4 eV on V.", "The forces are those of the ferromagnetic state that was calculated, at 0 K. Heat that the spins carry is left out, and so is their scattering of phonons. That scattering would lower the lattice's part, above all where the spins are disordered. In our test at 300 K, MnF₂, MnO and MnTe, and NiO and Fe₂O₃ with a U, came out at 0.7 to 1.4 times their measured conductivities, but Cr₂O₃ at 3.4 times.", "The strongest bonds set the cubic forces' share, which says little of a loosely held atom.", "The carriers' medians are weighted by the heat that each mode carries, and that of the free path needn't be the product of the other two. These medians follow whichever modes still carry the heat, so more scattering can raise them.", "Branches are counted from the lowest at each wavevector.", "The phonons' mesh has 567 wavevectors, and a listed mode's share of the heat is that of all its equivalent wavevectors together. The modes nearest Γ also stand for the longer waves that the mesh misses, so their shares, and those of the lowest frequencies, depend on the mesh.", "Tunnelling between branches is in the conductivity, and is left out of the shares of the heat and of the medians.", "An element's sites are numbered in the order in which the structure lists them.", "The heat capacity and the diffusivity too are the vibrations' alone.", "Wavevectors q are in the reciprocal axes of the conventional cell.", "The remaining notes are on the crystal's structure and ground state.", "r²SCAN+U can choose the wrong magnetic order, or give one to a crystal that really has none.", "A U can give moments to a compound with one d electron that really has none, as it does the metal SrVO₃, and VO₂, whose ions really pair."], "caution": "Some of these results are doubtful; see the notes after them.", "structure": {"cell": {"a": 4.946, "b": 5.268, "c": 7.766, "alpha": 101.8, "beta": 108.23, "gamma": 99.89}, "sites": [["Mg", "1a", 0, 0, 0], ["V", "2i", 0.1553, 0.5965, 0.2072], ["V", "2i", 0.3328, 0.7756, 0.6814], ["O", "2i", 0.057, 0.7481, 0.7789], ["O", "2i", 0.1462, 0.354, 0.9536], ["O", "2i", 0.1866, 0.7742, 0.4499], ["O", "2i", 0.388, 0.9419, 0.1872], ["O", "2i", 0.4772, 0.5123, 0.6943]], "relaxed_in": "r²SCAN+U (U = 1 eV on V)", "starting_structure": "a calculated one from the Materials Project"}, "values": {"conductivity_W_per_m_K": 4.4, "conductivity_by_axis_W_per_m_K": {"a": 3.8, "b": 4.7, "c": 4.7}, "principal_conductivities_W_per_m_K": [3.5, 4.7, 5.1], "isotopically_pure_conductivity_W_per_m_K": 4.4, "conductivity_in_100_nm_grains_W_per_m_K": 3.5, "conductivity_by_axis_within_one_100_nm_grain_W_per_m_K": {"a": 3.0, "b": 3.8, "c": 3.6}, "frequency_below_which_heat_is_carried_in_100_nm_grains_cm-1": {"50%": 87, "90%": 251}, "percent_of_heat_by_the_lowest_three_branches_in_100_nm_grains": 74, "lattice_thermal_diffusivity_mm2_per_s": 1.4, "isochoric_heat_capacity_MJ_per_m3_K": 3.09, "heat_carriers": {"median_free_path_nm": 20, "median_speed_km_per_s": 3.5, "median_lifetime_ps": 5.0, "percent_of_heat_capacity_that_carries_half_the_heat": 0.72}, "frequency_below_which_heat_is_carried_cm-1": {"50%": 72, "90%": 203}, "percent_of_heat_by_frequency_cm-1": {"0 to 50": 29, "50 to 100": 40, "100 to 150": 16, "150 to 200": 5, "200 to 250": 3, "250 to 300": 2, "300 to 350": 2, "over 350": 4}, "percent_of_heat_by_branch": {"1": 28, "2": 32, "3": 20, "4": 4, "5": 2, "6": 1, "7 to 45": 13}, "modes_that_carry_the_most_heat": [{"branch": 2, "at": "q = (0, 0, 1/7)", "equivalent_wavevectors": 2, "frequency_cm-1": 27, "speed_km_per_s": 3.9, "lifetime_ps": 57, "percent_of_heat": 3.0}, {"branch": 2, "at": "q = (0, 1/9, 0)", "equivalent_wavevectors": 2, "frequency_cm-1": 31, "speed_km_per_s": 4.4, "lifetime_ps": 26, "percent_of_heat": 2.0}, {"branch": 1, "at": "q = (0, 1/9, 0)", "equivalent_wavevectors": 2, "frequency_cm-1": 27, "speed_km_per_s": 3.7, "lifetime_ps": 33, "percent_of_heat": 1.8}, {"branch": 1, "at": "q = (1/9, 0, −1/7)", "equivalent_wavevectors": 2, "frequency_cm-1": 29, "speed_km_per_s": 3.5, "lifetime_ps": 36, "percent_of_heat": 1.8}, {"branch": 3, "at": "q = (0, 0, 1/7)", "equivalent_wavevectors": 2, "frequency_cm-1": 51, "speed_km_per_s": 7.1, "lifetime_ps": 9.8, "percent_of_heat": 1.7}, {"branch": 3, "at": "q = (1/9, 0, −1/7)", "equivalent_wavevectors": 2, "frequency_cm-1": 55, "speed_km_per_s": 6.4, "lifetime_ps": 9.9, "percent_of_heat": 1.6}, {"branch": 2, "at": "q = (1/9, 0, 0)", "equivalent_wavevectors": 2, "frequency_cm-1": 32, "speed_km_per_s": 4.0, "lifetime_ps": 26, "percent_of_heat": 1.6}, {"branch": 2, "at": "q = (1/9, 0, −1/7)", "equivalent_wavevectors": 2, "frequency_cm-1": 35, "speed_km_per_s": 4.0, "lifetime_ps": 22, "percent_of_heat": 1.4}], "heat_capacity_weighted_anharmonic_linewidth_percent_of_frequency": 4.1, "cubic_forces_at_classical_thermal_displacements_percent_of_harmonic": 20, "four_phonon_percent_of_heat_carrying_phonons_scattering": 9, "tunnelling_percent_of_conductivity": 16}, "ground_state": {"method": "r²SCAN+U", "program": "dft", "energy_above_hull_meV_per_atom": 20, "magnetic_order": "ferromagnetic", "kind_of_order_is_decided_in_this_method": false}, "notes_on_the_results": {"notes": ["The direction of the lowest principal value lies 24° from a.", "The conductivity would be 9% higher without four-phonon scattering, and unchanged in the relaxation-time approximation.", "Our own correction for the longest sound waves, which phono3py's mesh samples poorly, gives 12% of the conductivity.", "The grains' walls are taken to scatter every phonon. The conductivity in grains includes 0.70 W/(m K) of tunnelling, which was calculated again with the walls' scattering added to the modes' widths. The values by axis within one grain include tunnelling.", "Tunnelling isn't calculated again for the mean values without four-phonon scattering and with one isotope of each element, but is held at 0.70 W/(m K).", "By the fitted force constants, the lowest optical mode at Γ is 103 cm⁻¹, with 60% of its kinetic energy on O (16% on O1 and 15% on O4) and 40% on V (24% on V1 and 16% on V2); and the lowest mode of the waves that double the cell, at q = (0, 0, 1/2), is 62 cm⁻¹, with 52% of its kinetic energy on V (30% on V1 and 22% on V2) and 40% on O (11% on O2 and 11% on O1). A mode can be low because its atoms are heavy, so these shares needn't show which atom is held most loosely.", "At 600 K its phonons are strongly damped. Heat then also shifts their frequencies, which is left out, and can change the value by a third or more.", "A separate calculation of its harmonic spectrum, by frozen waves, found no imaginary mode at its own wavevectors.", "The remaining notes are on the crystal's structure and ground state.", "The magnetic order is undecided, since the lowest states are too close to rank with confidence.", "The gap depends on the order: in r²SCAN+U and on the same k-points, another state, with opposed spins and no net moment, has a gap that is 0.22 eV wider."]}, "run_times": {"this_property": ["Drawing of randomly displaced supercells: 3 s on 4 vCPUs (Intel Xeon).", "r²SCAN+U single point, 65 runs (spin-polarised): from 15 s (60 atoms, 8 k-points) to 2.7 min (75 atoms, 3×3×3 k-mesh) on 16 vCPUs, summing to 46 min.", "r²SCAN+U single point, 76 runs (spin-polarised): from 41 s (45 atoms, 12 k-points) to 4.7 min (75 atoms, 12 k-points) on 4 vCPUs, summing to 2.5 h.", "r²SCAN+U single point, 5 runs (spin-polarised): from 4 s (75 atoms, 2×2×2 k-mesh) to 6 s (75 atoms, 3×3×3 k-mesh) on one H100 GPU, summing to 23 s.", "PBEsol+U single point, 5 runs (15 atoms, spin-polarised): from 7 s (40 k-points, light settings) to 81 s (60 k-points) on 4 vCPUs, summing to 2.3 min.", "PBEsol+U search for the lowest filling of the orbitals, 2 runs (15 atoms, 18 k-points, spin-polarised, light settings): 5 to 28 s each on 4 vCPUs.", "PBEsol+U relaxation (15 atoms, 60 k-points, spin-polarised, 7 steps): 14 s on 16 vCPUs (AMD EPYC).", "PBEsol+U single point with band energies, 2 runs (15 atoms, 216 k-points, spin-polarised): 12 s (bands at 59 k-points) and 30 s (bands at 203 k-points) on 16 vCPUs (AMD EPYC).", "PBEsol+U single point with band energies (15 atoms, 216 k-points, bands at 30 k-points, spin-polarised): 51 s on 4 vCPUs (Intel Xeon 6975P-C).", "PBEsol+U DFPT permittivity and Born charges with their ground state (15 atoms, 140 k-points, 192-point k-mesh for the field's response in a reduced basis, spin-polarised): 2.7 min on one H100 GPU.", "phono3py and FourPhonon, phonon Boltzmann transport with three-phonon scattering and randomly sampled four-phonon processes, after a fit of force constants to given forces (15 atoms, 567 three-phonon q-points): 12 min on 16 vCPUs (AMD EPYC).", "Together these used 26 vCPU-hours and 3.1 min of an H100."]}}